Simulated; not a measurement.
{"formula": "SrIrPdGaSn", "space_group": "P4/nmm", "property": "plasma frequency and Fermi velocity", "method": {"name": "r²SCAN", "program": "The DFT code and BoltzTraP2 26.3.1", "known_error": "In our tests on 28 metals, its plasma frequencies missed the measured ones by 13% in the median and were mostly too high, most of all in the magnets Fe and FeSn, at 1.7 and 2.6 times the measured."}, "notes": ["BoltzTraP2 interpolated the bands from 252 irreducible k-points. The sums over the Fermi surface are at 300 K, without spin–orbit coupling. The plasma frequency is Drude's, unscreened. All electrons are taken to have one mean free path λ, which isn't calculated. Correlations that make electrons heavier are left out."], "values": {"plasma_frequency_eV": 4.28, "rms_fermi_velocity_1e5_m_per_s": 5.4, "resistivity_times_mean_free_path_1e-16_ohm_m2": 15.7, "lowest_plasma_frequency_eV": 3.57, "highest_plasma_frequency_eV": 4.6, "resistivity_times_mean_free_path_along_best_axis_1e-16_ohm_m2": 13.3, "resistivity_times_mean_free_path_along_worst_axis_1e-16_ohm_m2": 24.6}, "structure": {"origin_choice": 2, "cell": {"a": 4.418, "c": 10.798}, "sites": [["Sr", "2c", 0.25, 0.25, 0.2525], ["Ir", "2a", 0.75, 0.25, 0], ["Pd", "2c", 0.25, 0.25, 0.6168], ["Ga", "2b", 0.75, 0.25, 0.5], ["Sn", "2c", 0.25, 0.25, 0.8677]], "relaxed_in": "r²SCAN", "starting_structure": "a calculated one from the Open Quantum Materials Database"}, "ground_state": {"method": "r²SCAN", "program": "dft", "energy_above_hull_meV_per_atom": 75, "magnetic_order": "none"}, "notes_on_the_results": {"notes": ["The plasma frequency is 4.60 eV in the ab plane and 3.57 along c, with a root mean square of 4.28. On their own k-mesh, these sums have 0.51 states per eV and atom at the Fermi level.", "The resistivity times λ is 13.3 × 10⁻¹⁶ Ω m² in the ab plane and 24.6 along c, with a harmonic mean of 15.7."]}, "run_times": {"this_property": ["r²SCAN single point with band energies (10 atoms, 256 k-points, bands at 50 k-points): 39 s on 4 vCPUs (Intel Xeon).", "r²SCAN single point with band energies, 4 runs (10 atoms, 256 k-points): from 8 s to 39 s (both of those: bands at 320 k-points) on 16 vCPUs, summing to 81 s.", "BoltzTraP2, band interpolation and Boltzmann transport, 3 runs (10 atoms, 9 bands): from 4 s (50 irreducible k-points) to 10 s (252 irreducible k-points) on 4 vCPUs (AMD EPYC), summing to 18 s.", "Together these used 25 vCPU-minutes."]}}